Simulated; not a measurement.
{"material": "amorphous Al₆₁B₃₉ oxide", "family": "silicate glasses and oxynitrides", "design": {"base": "Al", "second": "B", "second_percent": 39, "third": null, "third_percent": 0, "fourth": null, "fourth_percent": 0, "nitrogen": 0}, "nominal_atomic_percent": {"Al": 24.4, "B": 15.6, "O": 60.0}, "method": "One cell of this glass, which learned potentials quenched from the melt and DFT then relaxed. One cell's values scatter about the glass's. Springs kept the hot anions from pairing. So fast a quench leaves more disorder than a real glass has, and the composition may really crystallise or unmix. VASP then calculated the cells in r²SCAN+rVV10 at one k-point, without spin. A learned potential proposes how the ions follow a strain or a field, and directions in which it slides are pinned. That can leave one cell's modulus a fifth too high. The moduli are Voigt's averages, an upper bound. Neighbours are counted within 1.32 times the cation's usual distance to its three nearest anions, and their means are over the cations. The mean bond length averages each kind of bond's median. The formation energy is from the elements' crystals and molecules, with no correction. The electrons' responses are plain r²SCAN's. The spectrum is of independent electrons on a finer mesh, with the empty bands raised by HSE06's shift. Tauc's line is fitted where α is 30,000 to 200,000 per cm, and no gap is given where it ends well below the cells' lowest transitions. The index is at 633 nm, from ε∞ in a finite field, with that spectrum's dispersion.", "check_against_measurements": {"summary": "Against measurements on dense films and bulk glasses of oxides and oxynitrides, this method's mean error, and its root-mean-square error in a change, were: density 1% low and 5% (45 cases); Young's modulus 18% low and 21% (29 cases); index 1% high and 3% (34 cases); dielectric constant κ 3% low and 37% (76 cases); Tauc gap 13% low and 23% (31 cases, and 1 with no value). Over amorphous materials of all sorts, they were 1% high and 2% for 50 bond lengths, and 1% high and 13% for 53 coordination numbers. No formation energy or thermal conductivity was compared.", "properties": {"density": {"bar": "met", "least_change_taken_as_resolved": "12%"}, "Young's modulus": {"bar": "missed, with an error in a change of 21% (23% among films), against a bar of 11% and 64% for predicting no change", "least_change_taken_as_resolved": "26%"}, "refractive index": {"bar": "missed, with an error in a change of 4.1% among films, against a bar of 3.5% and 19% for predicting no change", "least_change_taken_as_resolved": "7%"}, "dielectric constant κ": {"bar": "missed, with an error in a change of 37% (45% among films), against a bar of 15% and 90% for predicting no change", "least_change_taken_as_resolved": "45%"}, "Tauc gap": {"bar": "missed, with an error in a change of 23%, against a bar of 9% and 39% for predicting no change", "least_change_taken_as_resolved": "26%"}, "mean bond length": {"bar": "missed, with an error in a change of 2.7% among films, against a bar of 2% and 22% for predicting no change", "least_change_taken_as_resolved": "4%"}, "mean coordination number": {"bar": "missed, with an error in a change of 13% (15% among films), against a bar of 10% and 69% for predicting no change", "least_change_taken_as_resolved": "17%"}}}, "atoms_in_the_cell": {"Al": 24, "B": 16, "O": 60}, "density_g_per_cm3": 2.807, "youngs_modulus_gpa": 119.619, "mean_coordination": 4.05, "mean_bond_length_angstrom": 1.675, "formation_energy_ev_per_atom": -2.929, "static_dielectric_constant": 6.692, "refractive_index": 1.627, "tauc_gap_ev": 6.309, "bulk_modulus_gpa": 96.279, "shear_modulus_gpa": 46.259, "electronic_dielectric_constant": 2.612, "hse06_gap_between_levels_at_gamma_ev": 6.071, "failures": [], "structure_from_the_learned_potential": {"cubic_cell_side_angstrom": 10.184, "positions_angstrom": {"Al": [[9.199, 2.724, 9.269], [7.386, 3.907, 1.106], [4.179, 4.148, 0.554], [1.633, 1.826, 1.018], [7.435, 9.493, 0.828], [4.924, 3.56, 4.817], [0.484, 9.195, 0.459], [9.175, 1.852, 6.153], [1.049, 2.34, 4.014], [6.598, 6.532, 0.983], [2.282, 3.199, 9.093], [1.122, 1.056, 8.248], [2.227, 3.949, 6.313], [9.813, 7.743, 4.801], [4.844, 10.071, 6.205], [9.57, 4.991, 6.619], [0.696, 5.339, 3.826], [1.809, 5.778, 0.795], [7.53, 4.985, 8.466], [1.826, 0.048, 5.305], [7.99, 3.42, 4.213], [2.877, 7.791, 4.927], [0.692, 8.633, 7.495], [3.252, 9.54, 1.837]], "B": [[3.772, 5.5, 3.769], [6.961, 1.405, 2.355], [6.998, 0.589, 4.636], [3.861, 1.275, 3.723], [3.907, 7.83, 7.705], [1.389, 7.718, 2.47], [6.196, 2.07, 10.14], [7.645, 7.757, 3.276], [10.044, 3.791, 2.025], [4.73, 4.224, 7.678], [4.194, 1.3, 8.524], [4.335, 7.642, 10.049], [1.233, 5.847, 8.281], [8.24, 7.525, 7.115], [6.262, 5.668, 3.605], [6.287, 8.7, 8.299]], "O": [[7.458, 2.626, 9.682], [4.921, 6.242, 3.827], [8.312, 6.17, 7.279], [8.567, 8.537, 3.852], [2.598, 6.121, 4.206], [2.502, 1.336, 4.159], [0.442, 7.121, 3.198], [7.06, 8.063, 7.409], [4.354, 1.219, 7.179], [9.893, 6.011, 5.18], [4.111, 0.671, 2.559], [1.731, 2.736, 7.433], [6.49, 5.252, 2.201], [5.297, 1.441, 9.314], [8.974, 3.57, 5.755], [9.389, 4.12, 3.293], [1.416, 3.862, 4.764], [1.288, 7.582, 1.062], [2.912, 1.323, 9.065], [7.356, 2.684, 2.597], [6.673, 0.97, 1.072], [9.488, 1.522, 7.816], [3.926, 4.053, 8.794], [7.745, 1.695, 5.052], [1.526, 5.035, 9.37], [4.956, 8.851, 7.674], [0.839, 7.106, 8.378], [2.449, 8.411, 3.001], [6.471, 4.392, 4.489], [9.096, 4.172, 8.247], [1.222, 5.223, 7.044], [3.463, 7.525, 8.95], [0.549, 9.603, 8.986], [7.141, 7.978, 1.91], [6.419, 9.969, 5.52], [6.022, 4.517, 7.714], [6.707, 9.163, 9.457], [0.267, 1.174, 5.087], [6.897, 0.412, 3.273], [9.29, 8.26, 6.608], [1.201, 8.486, 5.28], [0.631, 2.465, 2.325], [1.656, 10.1, 7.013], [1.743, 0.085, 1.217], [4.807, 1.849, 4.523], [2.785, 3.098, 0.684], [3.497, 5.647, 1.093], [3.832, 4.157, 3.602], [0.905, 4.872, 2.009], [5.435, 6.867, 9.96], [4.065, 4.067, 6.392], [7.228, 6.654, 3.956], [7.506, 5.406, 10.156], [4.18, 8.591, 0.794], [9.207, 3.642, 0.909], [3.386, 7.32, 6.595], [3.559, 9.465, 5.155], [9.119, 9.59, 1.004], [0.713, 2.195, 9.715], [5.667, 3.247, 0.719]]}}, "structure_relaxed_by_dft": {"cubic_cell_side_angstrom": 10.174, "positions_angstrom": {"Al": [[9.196, 2.721, 9.262], [7.384, 3.905, 1.105], [4.178, 4.158, 0.555], [1.645, 1.825, 1.023], [7.411, 9.486, 0.831], [4.926, 3.555, 4.811], [0.477, 9.192, 0.459], [9.162, 1.845, 6.154], [1.051, 2.332, 4.013], [6.599, 6.526, 0.974], [2.275, 3.214, 9.089], [1.133, 1.058, 8.244], [2.227, 3.947, 6.304], [9.804, 7.742, 4.797], [4.835, 10.037, 6.211], [9.566, 4.988, 6.612], [0.694, 5.333, 3.824], [1.806, 5.783, 0.791], [7.533, 4.981, 8.449], [1.829, 0.041, 5.293], [7.986, 3.414, 4.216], [2.874, 7.774, 4.914], [0.686, 8.638, 7.487], [3.248, 9.528, 1.831]], "B": [[3.762, 5.491, 3.745], [6.95, 1.406, 2.36], [6.984, 0.581, 4.644], [3.869, 1.272, 3.718], [3.892, 7.791, 7.692], [1.382, 7.716, 2.47], [6.192, 2.067, 10.136], [7.638, 7.769, 3.279], [10.04, 3.794, 2.025], [4.734, 4.219, 7.668], [4.187, 1.291, 8.52], [4.314, 7.609, 10.042], [1.229, 5.849, 8.271], [8.23, 7.524, 7.101], [6.263, 5.673, 3.609], [6.27, 8.692, 8.304]], "O": [[7.458, 2.627, 9.677], [4.91, 6.241, 3.811], [8.308, 6.166, 7.269], [8.561, 8.553, 3.852], [2.583, 6.106, 4.185], [2.506, 1.332, 4.164], [0.43, 7.121, 3.194], [7.063, 8.065, 7.427], [4.354, 1.202, 7.174], [9.89, 6.011, 5.18], [4.097, 0.681, 2.541], [1.738, 2.737, 7.43], [6.513, 5.257, 2.202], [5.292, 1.442, 9.306], [8.976, 3.564, 5.751], [9.38, 4.121, 3.297], [1.419, 3.857, 4.757], [1.272, 7.576, 1.054], [2.903, 1.315, 9.067], [7.356, 2.683, 2.603], [6.659, 0.975, 1.073], [9.482, 1.517, 7.817], [3.929, 4.058, 8.789], [7.731, 1.691, 5.06], [1.523, 5.035, 9.363], [4.939, 8.818, 7.666], [0.824, 7.108, 8.36], [2.456, 8.395, 2.997], [6.468, 4.394, 4.488], [9.102, 4.171, 8.242], [1.228, 5.219, 7.033], [3.445, 7.478, 8.936], [0.557, 9.604, 8.981], [7.129, 7.976, 1.909], [6.409, 9.946, 5.527], [6.032, 4.5, 7.696], [6.674, 9.16, 9.467], [0.267, 1.171, 5.086], [6.878, 0.407, 3.275], [9.281, 8.265, 6.593], [1.204, 8.474, 5.269], [0.64, 2.464, 2.324], [1.656, 10.094, 7.001], [1.732, 0.084, 1.227], [4.816, 1.846, 4.517], [2.786, 3.106, 0.684], [3.497, 5.662, 1.097], [3.839, 4.144, 3.581], [0.91, 4.874, 2.007], [5.435, 6.854, 9.939], [4.064, 4.062, 6.38], [7.216, 6.671, 3.97], [7.51, 5.406, 10.139], [4.156, 8.574, 0.781], [9.201, 3.644, 0.909], [3.388, 7.28, 6.57], [3.561, 9.445, 5.146], [9.098, 9.589, 0.996], [0.718, 2.199, 9.713], [5.662, 3.256, 0.724]]}}, "run_times": ["melt and quench on the learned potential PET-MAD-S 1.6 (with VASP's single points, to correct its pressure), 6 runs (100 atoms): 4,888 to 7,010 s each on 4 vCPUs (AMD EPYC, Intel Xeon).", "r²SCAN+rVV10 relaxation in VASP, 6 runs (100 atoms): 176 to 552 s each on 16 vCPUs (AMD EPYC, Intel Xeon).", "r²SCAN response to a field in VASP, 4 runs (100 atoms): 821 to 1,133 s each on 16 vCPUs (AMD EPYC).", "r²SCAN+rVV10 force constants in VASP, 4 runs (100 atoms): 474 to 586 s each on 16 vCPUs (AMD EPYC).", "r²SCAN+rVV10 elastic constants in VASP, 6 runs (100 atoms): 623 to 1,196 s each on 16 vCPUs (AMD EPYC, Intel Xeon).", "HSE06 levels in VASP, 4 runs (100 atoms): 113 to 219 s each on 16 vCPUs (AMD EPYC).", "r²SCAN optical spectrum in VASP, 4 runs (100 atoms): 287 to 473 s each on 16 vCPUs (AMD EPYC, Intel Xeon)."]}